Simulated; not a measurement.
{"formula": "Mg2Pt4CuSi3", "space_group": "P-4m2", "property": "relaxed structure and formation energy", "method": {"name": "r²SCAN", "program": "our DFT code", "known_error": "On alloys and other crystals with few anions or none in our tests, it missed measured formation enthalpies by 0.05 eV per atom and volumes by 1.5% on average. Its competing phases and elements may have used any of our builds. Put on one zero, their energies agreed within 0.13 meV per atom in nine of ten, but about one magnetic run in fifty ended in another state."}, "notes": ["A learned potential took the relaxation's first steps, and DFT finished it. No distortion of lower symmetry was looked for, except any that an order of spins or orbitals brings, so the crystal may be unstable against one.", "The values with spin–orbit coupling rest on a further run, with no atom moved. All the others leave it out. In our tests on six compounds, our DFT code and VASP differed by 0.01 eV per atom on average in the coupling's effect on the formation energy.", "The hull is built from a list of measured and predicted phases of these elements, in the same method. Most of those were relaxed by a learned potential and then loosely by DFT, which in a few left the potential's cell as it was.", "In our tests the cohesive energies of 22 transition metals missed by 0.4 eV per atom on average, and a compound carries its elements' errors in proportion.", "The states at the Fermi level are averaged over about 0.1 eV.", "A label such as Pt1 counts that element's sites, in the structure's order.", "The formation energy is relative to hcp Mg, fcc Pt, fcc Cu and diamond Si.", "Our list of phases has no other structure of this formula, so none was compared."], "values": {"formation_energy_eV_per_atom": -0.645, "energy_above_hull_meV_per_atom": 96, "cohesive_energy_eV_per_atom": 5.05, "band_gap_eV": 0.0, "states_at_fermi_level_per_eV_per_atom": 0.3, "unenhanced_sommerfeld_coefficient_mJ_per_K2_per_mol_of_atoms": 0.7, "density_g_per_cm3": 10.01, "volume_Å3_per_atom": 16.21, "magnetic_order": "none", "formation_energy_with_spin_orbit_eV_per_atom": -0.629, "band_gap_with_spin_orbit_eV": 0.0, "states_at_fermi_level_with_spin_orbit_per_eV_per_atom": 0.31, "dimensions_of_bonding": 3, "is_polar": false, "nearest_neighbours_Å": {"Pt–Si": 2.29, "Pt–Cu": 2.54, "Mg–Pt": 2.83}, "neighbours": {"Mg": "4 Pt at 2.83 Å, 2 Cu at 3.05 Å and 6 Si (2 at 3.05 and 4 at 3.16 Å)", "Pt1 and Pt2": "4 Si at 2.44 Å and 4 Pt at 2.74 Å", "Pt3": "3 Si (1 at 2.29 and 2 at 2.54 Å), 2 Cu at 2.54 Å and 4 Mg at 2.83 Å", "Cu": "4 Pt at 2.54 Å, 4 Si at 2.74 Å and 4 Mg at 3.05 Å [distorted cuboctahedron]", "Si1": "4 Pt at 2.54 Å, 4 Cu at 2.74 Å and 4 Mg at 3.05 Å [cuboctahedron]", "Si2": "5 Pt (1 at 2.29 and 4 at 2.44 Å) and 4 Mg at 3.16 Å"}, "shortest_distances_of_other_pairs_Å": {"Mg–Mg": 3.87, "Cu–Cu": 3.87, "Si–Si": 3.87}, "lowest_mixture_of_other_formulas": [{"formula": "Mg4Pt7Si6", "space_group": "Im-3m", "share_of_atoms": 0.729, "formation_energy_eV_per_atom": -0.824, "structure_is_by_analogy": true}, {"formula": "Cu", "share_of_atoms": 0.1}, {"formula": "Pt2Si", "space_group": "I4/mmm", "share_of_atoms": 0.086, "formation_energy_eV_per_atom": -0.769, "structure_is_from": "the Materials Project"}, {"formula": "Mg2Pt3Si", "space_group": "R-3m", "share_of_atoms": 0.086, "formation_energy_eV_per_atom": -0.87, "structure_is_by_analogy": true}], "energy_above_that_mixture_meV_per_atom": 96}, "structure": {"cell": {"a": 3.873, "c": 10.807}, "sites": [["Mg", "2g", 0, 0.5, 0.282], ["Pt", "1a", 0, 0, 0], ["Pt", "1b", 0.5, 0.5, 0], ["Pt", "2g", 0, 0.5, 0.6514], ["Cu", "1c", 0.5, 0.5, 0.5], ["Si", "1d", 0, 0, 0.5], ["Si", "2g", 0, 0.5, 0.8632]], "relaxed_in": "r²SCAN", "before_relaxation": {"source": "a calculated one from the Alexandria database", "space_group": "P-4m2", "cell": {"a": 3.871, "c": 11.083}, "sites": [["Mg", "2g", 0, 0.5, 0.2798], ["Pt", "1a", 0, 0, 0], ["Pt", "1b", 0.5, 0.5, 0], ["Pt", "2g", 0, 0.5, 0.6542], ["Cu", "1c", 0.5, 0.5, 0.5], ["Si", "1d", 0, 0, 0.5], ["Si", "2g", 0, 0.5, 0.8638]]}}, "notes_on_the_results": {"notes": ["No lower state came from starting with parallel spins."]}, "run_times": {"relaxation_and_ground_state": ["The learned potential PET-MAD, first guess at the structure, which DFT may not use (10 atoms): 12 s on 4 vCPUs (AMD EPYC).", "Our DFT code, r²SCAN single point, 5 runs (10 atoms): from 9 s (196 k-points, light settings) to 33 s (588 k-points) on 4 vCPUs, summing to 93 s.", "Our DFT code, r²SCAN relaxation, 2 runs (10 atoms): 8 s (256 k-points, 6 steps) and 13 s (588 k-points, 5 steps) on 16 vCPUs (AMD EPYC).", "Our DFT code, r²SCAN single point with band energies (10 atoms, 294 k-points, bands at 149 k-points): 8 s on 16 vCPUs (AMD EPYC).", "Our DFT code, r²SCAN single point with density of states (10 atoms, 128 k-points, 1,024-point k-mesh for the density of states): 29 s on 4 vCPUs (Intel Xeon).", "Our DFT code, r²SCAN+SOC single point with density of states (10 atoms, 128 k-points, 1,024-point k-mesh for the density of states): 23 s on 16 vCPUs (AMD EPYC).", "Together these used 23 vCPU-minutes."]}}